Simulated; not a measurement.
{"formula": "Ni13Ga3Ge6", "space_group": "P3_121", "property": "orbital make-up of the electronic states", "method": {"name": "r²SCAN, with Löwdin's projections of the states", "program": "our DFT code", "known_error": "In our tests on 61 crystals, our DFT code and VASP agreed within 0.05 eV on a centre and 1 point on a share nine times in ten, but another choice of orbitals often changes a share by 10 to 60% of itself, and typically moves a centre by 0.1 eV, or by 0.3 for an early metal's d and 0.7 for a metal's p."}, "notes": ["Our DFT code projects the states on free atoms' orbitals, made orthogonal by Löwdin's method, and our own script averages over energy, so counts and shares are approximate.", "A shell's centre is the mean energy of the middle 80% of its filled states, over all its element's atoms, and its marks are the means around their 10% and 90% points. Its count includes its share of the bonds, so a formally empty shell has one too.", "Energies are from the Fermi level, and states are counted down to −12 eV, or −17 for Ga 4s, Ga 4p, Ge 4s and Ge 4p. A shell may have gaps between its marks, so its centre is a mean and needn't be a level. Weight in a distant band can pull a mark far out, and the centre too.", "Densities of states are of both spins, and are converged to about 5%, except beside narrow peaks and in dips. Those at the Fermi level are averaged over about 0.1 eV, so beside a steep edge they take in its tail.", "The rest of the states lies in shells that aren't named, such as most elements' outer s, or in no orbital, as between the atoms. Most metals' empty p shells aren't projected on, so their neighbours' counts and shares take in part of that weight."], "values": {"filled_shells": {"Ni 3d": {"electrons_per_atom": 8.9, "centre_eV": -2.23, "lower_mark_eV": -4.2, "upper_mark_eV": -0.9}, "Ga 4s": {"electrons_per_atom": 1.2, "centre_eV": -7.44, "lower_mark_eV": -10.5, "upper_mark_eV": -3.6}, "Ga 4p": {"electrons_per_atom": 2.4, "centre_eV": -4.58, "lower_mark_eV": -9.9, "upper_mark_eV": -1.4}, "Ge 4s": {"electrons_per_atom": 1.5, "centre_eV": -9.78, "lower_mark_eV": -12.0, "upper_mark_eV": -4.8}, "Ge 4p": {"electrons_per_atom": 3.0, "centre_eV": -4.66, "lower_mark_eV": -7.9, "upper_mark_eV": -1.6}}, "states_at_the_fermi_level_per_eV_per_atom": 0.42, "mean_states_per_eV_per_atom_in_ranges_from_the_fermi_level": {"−1.5 to 0 eV": 1.16, "−0.3 to 0 eV": 0.45, "0 to 0.3 eV": 0.41, "0 to 1.5 eV": 0.34}, "shares_at_the_fermi_level_percent": {"Ni 3d": 70, "Ge 4p": 15, "Ga 4p": 6, "Ge 4s": 3, "Ga 4s": 1, "the rest": 5}, "states_at_the_fermi_level_per_eV_per_atom_of_its_element": {"Ni 3d": 0.49, "Ga 4s": 0.032, "Ga 4p": 0.19, "Ge 4s": 0.043, "Ge 4p": 0.23}}, "structure": {"cell": {"a": 7.816, "c": 14.949}, "sites": [["Ni", "3a", 0.0063, 0, "1/3"], ["Ni", "3a", 0.4933, 0, "1/3"], ["Ni", "3b", 0.9984, 0, "5/6"], ["Ni", "6c", 0.0033, 0.4963, 0.8341], ["Ni", "6c", 0.0029, 0.5051, 0.3311], ["Ni", "6c", 0.1596, 0.8188, 0.24], ["Ni", "6c", 0.1659, 0.3403, 0.2493], ["Ni", "6c", 0.3219, 0.6638, 0.0869], ["Ga", "3b", 0.4892, 0, "5/6"], ["Ga", "6c", 0.1142, 0.8071, 0.7468], ["Ge", "6c", 0.1161, 0.3081, 0.4104], ["Ge", "6c", 0.1669, 0.8334, 0.4139], ["Ge", "6c", 0.3081, 0.6163, 0.9222]], "relaxed_in": "r²SCAN", "starting_structure": "a calculated one from the Materials Project"}, "ground_state": {"method": "r²SCAN", "program": "our DFT code", "energy_above_hull_meV_per_atom": 4, "magnetic_order": "none"}, "notes_on_the_results": {"notes": ["Within 1.5 eV of the Fermi level the density of states, per eV and atom and averaged over about 0.1 eV, is highest (2.62) at −1.35 eV. It stays above half of that from −2.12 to −0.98 eV, which reaches beyond those 1.5 eV. Within 1.5 eV of the Fermi level it is lowest (0.30) at +0.80 eV."]}, "run_times": {"this_property": ["Our DFT code, r²SCAN single point with density of states (66 atoms, 108 k-points, 500-point k-mesh for the density of states): 33 min on 16 vCPUs (Intel Xeon)."]}}